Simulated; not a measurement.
{"formula": "V5CrRu6", "space_group": "Cmmm", "property": "orbital make-up of the electronic states", "method": {"name": "r²SCAN, with Löwdin's projections of the states", "program": "our DFT code", "known_error": "In our tests on 61 crystals, our DFT code and VASP agreed within 0.05 eV on a centre and 1 point on a share nine times in ten, but another choice of orbitals often changes a share by 10 to 60% of itself, and typically moves a centre by 0.1 eV, or by 0.3 for an early metal's d and 0.7 for a metal's p."}, "notes": ["Our DFT code projects the states on free atoms' orbitals, made orthogonal by Löwdin's method, and our own script averages over energy, so counts and shares are approximate.", "A shell's centre is the mean energy of the middle 80% of its filled states, over all its element's atoms, and its marks are the means around their 10% and 90% points. Its count includes its share of the bonds, so a formally empty shell has one too.", "Energies are from the Fermi level, and states are counted down to −12 eV, or −17 for V 3d and Cr 3d. A shell may have gaps between its marks, so its centre is a mean and needn't be a level. Weight in a distant band can pull a mark far out, and the centre too.", "Densities of states are of both spins, and are converged to about 5%, except beside narrow peaks and in dips. Those at the Fermi level are averaged over about 0.1 eV, so beside a steep edge they take in its tail.", "The rest of the states lies in shells that aren't named, such as most elements' outer s, or in no orbital, as between the atoms. Most metals' empty p shells aren't projected on, so their neighbours' counts and shares take in part of that weight.", "The remaining notes are on the crystal's structure and ground state.", "r²SCAN puts the magnetic metals Cr, Fe and Co too low in energy beside many of their compounds, so one that has been made can seem unstable, most of all where that element is among its competing phases.", "r²SCAN can give a metal moments that are too large, or that the real one lacks, and can choose the wrong order."], "values": {"filled_shells": {"V 3d": {"electrons_per_atom": 3.8, "centre_eV": -2.78, "lower_mark_eV": -5.0, "upper_mark_eV": -0.4}, "Cr 3d": {"electrons_per_atom": 4.9, "centre_eV": -2.28, "lower_mark_eV": -4.8, "upper_mark_eV": -0.4}, "Ru 4d": {"electrons_per_atom": 7.3, "centre_eV": -3.49, "lower_mark_eV": -5.2, "upper_mark_eV": -1.5}}, "states_at_the_fermi_level_per_eV_per_atom": 0.83, "mean_states_per_eV_per_atom_in_ranges_from_the_fermi_level": {"−1.5 to 0 eV": 0.64, "−0.3 to 0 eV": 0.77, "0 to 0.3 eV": 1.0, "0 to 1.5 eV": 1.75}, "shares_at_the_fermi_level_percent": {"V 3d": 55, "Ru 4d": 31, "Cr 3d": 8, "the rest": 5}, "states_at_the_fermi_level_per_eV_per_atom_of_its_element": {"V 3d": 1.11, "Cr 3d": 0.8, "Ru 4d": 0.52}}, "structure": {"cell": {"a": 4.249, "b": 12.683, "c": 5.984}, "sites": [["V", "2a", 0, 0, 0], ["V", "4i", 0, 0.334, 0], ["V", "4j", 0, 0.3387, 0.5], ["Cr", "2d", 0, 0, 0.5], ["Ru", "4l", 0, 0.5, 0.2447], ["Ru", "8n", 0, 0.1704, 0.2495]], "relaxed_in": "r²SCAN", "starting_structure": "a calculated one from the Alexandria database"}, "ground_state": {"method": "r²SCAN", "program": "our DFT code", "energy_above_hull_meV_per_atom": 27, "magnetic_order": "ferromagnetic"}, "notes_on_the_results": {"notes": ["Within 1.5 eV of the Fermi level the density of states, per eV and atom and averaged over about 0.1 eV, is highest (2.37) at +0.80 eV. Within 1.5 eV of the Fermi level it is lowest (0.39) at −1.05 eV."]}, "run_times": {"this_property": ["Our DFT code, r²SCAN single point with density of states (12 atoms, 486 k-points, 2,816-point k-mesh for the density of states, spin-polarised): 4.4 min on 16 vCPUs (Intel Xeon)."]}}